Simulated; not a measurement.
{"formula": "Pd3Pb2Se2", "space_group": "R-3m", "property": "electric field gradients and quadrupole couplings", "method": {"name": "r²SCAN", "program": "dft", "known_error": "In our tests on 74 crystals, 83 quadrupole couplings of various elements lay typically 10% from the measured ones, and within 25% four times in five, though small ones can be far off."}, "notes": ["The gradients are for atoms at rest. Vzz is the tensor's principal value of largest size. A site's number counts its element's sites in the structure's order.", "Spin–orbit coupling is left out, which can move the gradients at and beside Pb. In our tests it moved some heavy elements' by next to nothing, and Bi's in Bi₂Se₃ by over half.", "We haven't compared a gradient at Pb1 and Pb2 with measurement, so the known error doesn't cover it.", "The remaining notes are on the crystal's structure and ground state.", "A real form can lie above another if it is made at high pressure or temperature. DFT can also misrank two forms, as r²SCAN puts rutile above anatase, and hcp Co above bcc."], "caution": "Some of these results are doubtful; see the notes after them.", "structure": {"cell": {"a": 6.002, "c": 14.629}, "sites": [["Pd", "9d", 0.5, 0, 0.5], ["Pb", "3a", 0, 0, 0], ["Pb", "3b", 0, 0, 0.5], ["Se", "6c", 0, 0, 0.2863]], "relaxed_in": "r²SCAN", "starting_structure": "a calculated one from the Materials Project"}, "values": {"sites": {"Pd": {"Vzz_1e21_V_per_m2": null}, "Pb1": {"Vzz_1e21_V_per_m2": -48.0, "asymmetry": 0.0, "Vzz_axis": "along c"}, "Pb2": {"Vzz_1e21_V_per_m2": 53.5, "asymmetry": 0.0, "Vzz_axis": "along c (towards a neighbouring Se)"}, "Se": {"Vzz_1e21_V_per_m2": 2.74, "asymmetry": 0.0}}}, "ground_state": {"method": "r²SCAN", "program": "dft", "energy_above_hull_meV_per_atom": 6, "magnetic_order": "none"}, "notes_on_the_results": {"notes": ["In 10²¹ V/m², Vzz comes out as −7.34 (asymmetry 0.02) at Pd. That isn't given as a value, since it's what is left of large parts that cancel, on which our codes have disagreed.", "By Löwdin's projections, Pb1's p orbital along the axis of Vzz holds 0.83 electrons, and the two across it 0.57 each on average; Pb2's p orbital along the axis of Vzz holds 0.47 electrons, and the two across it 0.76 each on average. These counts move charge from anions to cations, so they compare only between sites with like neighbours, and to about 0.03 electron. In our tests such counts followed large changes of a gradient, but not always those of about 10%.", "At Se, a coarser mesh of k-points may change the gradient by up to a quarter, or by 0.04 × 10²¹ V/m² where it is small.", "The remaining notes are on the crystal's structure and ground state.", "The crystal lies 6 meV per atom above another structure of this formula, one built by analogy with a form of Pd₃Pb₂Te₂, in space group Pmmn."]}, "run_times": {"this_property": ["r²SCAN single point with electric field gradients (7 atoms, 14×14×14 k-mesh): 13 s on 16 vCPUs (AMD EPYC).", "r²SCAN single point with electric field gradients (7 atoms, 11×11×11 k-mesh): 20 s on 4 vCPUs (AMD EPYC).", "r²SCAN single point (7 atoms, 676 k-points): 29 s on 4 vCPUs (AMD EPYC).", "Together these used 6.7 vCPU-minutes."]}}